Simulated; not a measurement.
{"formula": "Rb2Te", "space_group": "Pnma", "property": "relaxed structure and formation energy", "method": {"name": "r²SCAN+rVV10", "program": "dft"}, "notes": ["A learned potential took the relaxation's first steps, and DFT finished it. No distortion of lower symmetry was looked for, except any that an order of spins or orbitals brings, so the crystal may be unstable against one.", "The values with spin–orbit coupling rest on a further run, with no atom moved. All the others leave it out.", "The hull is built from a list of measured and predicted phases of these elements, in the same method. Most of those were relaxed by a learned potential and then loosely by DFT, which in a few left the potential's cell as it was.", "A label such as Rb1 counts that element's sites, in the structure's order.", "The formation energy is relative to bcc Rb and trigonal Te.", "The relaxed crystal is itself among the listed phases, one from the Materials Project.", "The gap in r²SCAN+rVV10 is typically 20 to 30% too narrow, by our tests.", "With spin–orbit coupling a gap in r²SCAN+rVV10 is usually too narrow, so it needn't be nearer the real one than the gap without."], "structure": {"cell": {"a": 8.861, "b": 5.542, "c": 10.986}, "sites": [["Rb", "4c", 0.0311, 0.25, 0.1794], ["Rb", "4c", 0.1536, 0.25, 0.5713], ["Te", "4c", 0.2467, 0.25, 0.8849]], "relaxed_in": "r²SCAN+rVV10", "before_relaxation": {"source": "a calculated one from the Open Quantum Materials Database", "space_group": "Pnma", "cell": {"a": 9.238, "b": 5.62, "c": 11.119}, "sites": [["Rb", "4c", 0.0233, 0.25, 0.1677], ["Rb", "4c", 0.1439, 0.25, 0.5732], ["Te", "4c", 0.2483, 0.25, 0.8865]]}}, "values": {"formation_energy_eV_per_atom": -1.198, "energy_above_hull_meV_per_atom": 0, "cohesive_energy_eV_per_atom": 2.59, "band_gap_eV": 2.26, "gap_is_direct": true, "least_direct_gap_eV": 2.26, "density_g_per_cm3": 3.68, "volume_Å3_per_atom": 44.95, "magnetic_order": "none", "formation_energy_with_spin_orbit_eV_per_atom": -1.193, "band_gap_with_spin_orbit_eV": 2.11, "least_direct_gap_with_spin_orbit_eV": 2.11, "dimensions_of_bonding": 3, "is_polar": false, "nearest_neighbours_Å": {"Rb–Te": 3.54}, "neighbours": {"Rb1": "5 Te (1 at 3.76, 2 at 3.77 and 2 at 4.08 Å) [RbTe₅ square pyramid]", "Rb2": "4 Te (1 at 3.54, 2 at 3.56 and 1 at 3.64 Å) [RbTe₄ tetrahedron, angles 96 to 120°]", "Te": "9 Rb at 3.54 to 4.08 Å"}, "lowest_mixture_of_other_formulas": [{"formula": "Rb5Te3", "space_group": "I4/m", "share_of_atoms": 0.889, "formation_energy_eV_per_atom": -1.175, "structure_is_by_analogy": true}, {"formula": "Rb", "share_of_atoms": 0.111}], "energy_above_that_mixture_meV_per_atom": -153}, "measured": ["Measured on Rb2Te (phase not stated): band gap 3.3 eV.", "Measured on Rb2Te (phase not stated): density 3.62 g/cm³ (pycnometric)."], "notes_on_the_results": {"notes": ["Another structure of this formula, one from the Materials Project in space group Fm-3m, lies 8 meV per atom above the crystal.", "No moments survive from a start with parallel spins.", "The band gap is direct, at Γ."], "on_the_method": {"known_error": "On compounds with a large volume per atom in our tests, it missed measured formation enthalpies by 0.06 eV per atom and volumes by 1.7% on average. Its competing phases and elements may have used any of our builds. Put on one zero, their energies agreed within 0.13 meV per atom in nine of ten, but about one magnetic run in fifty ended in another state."}}, "run_times": {"relaxation_and_ground_state": ["r²SCAN+rVV10 single point, 2 runs (12 atoms): 10 s (12 k-points) and 24 s (16 k-points, spin-polarised) on 4 vCPUs (AMD EPYC).", "r²SCAN+rVV10 relaxation (12 atoms, 16 k-points, 5 steps): 28 s on 4 vCPUs (AMD EPYC).", "r²SCAN+rVV10 relaxation (12 atoms, 90 k-points, 2 steps): 10 s on 16 vCPUs (AMD EPYC).", "r²SCAN+rVV10 single point with band energies (12 atoms, 24 k-points, bands at 58 k-points): 14 s on 16 vCPUs (AMD EPYC).", "r²SCAN+rVV10 single point with band energies (12 atoms, 24 k-points, bands at 4 k-points): 14 s on 4 vCPUs (AMD EPYC).", "r²SCAN+rVV10+SOC single point with band energies, 2 runs (12 atoms, 12 k-points): 13 s (bands at 11 k-points) and 15 s (with a search for the band edges over many further k-points) on 16 vCPUs (AMD EPYC).", "Together these used 19 vCPU-minutes."]}}